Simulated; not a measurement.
{"formula": "CuIn2AsTe2", "space_group": "I-4m2", "property": "surface energy and band edges", "of": {"face": "(1 1 6)", "termination": "Te, with CuIn2As at 0.13 Å beneath it as cut"}, "method": {"name": "r²SCAN+rVV10 on a slab, with HSE06 for the band edges that are marked so", "program": "dft", "known_error": "In our tests on ten faces, ionisation energies were on average 0.4 eV off in HSE06 and 0.8 in r²SCAN, and up to 1.1 and 1.7 too low (MgO), and seven faces' affinities 0.3 and 0.4 eV off on average, and up to 0.9 and 1.2; the surface energy is untested."}, "notes": ["The cut breaks 2.5 Cu–Te (2.57 Å), 2.5 In–As (2.64 Å) and 2.5 In–Te (2.81 Å) bonds per nm², for the two new faces together.", "The slab is bare and stoichiometric. A learned potential (PET-OMat) chose its cut and starting positions, from which r²SCAN+rVV10 relaxed it, with its middle held. A reconstruction may have been missed.", "The remaining notes are on the crystal's structure and ground state.", "r²SCAN+rVV10 puts Cu's and Ag's filled d levels too high, so such a compound's gap is typically 0.6 to 1.1 eV too narrow, and can close.", "With spin–orbit coupling a gap in r²SCAN+rVV10 is usually too narrow, so it needn't be nearer the real one than the gap without."], "caution": "Some of these results are doubtful; see the notes after them.", "values": {"surface_energy_J_per_m2": 0.54, "ionisation_energy_eV": 4.76, "electron_affinity_eV": 4.63, "ionisation_energy_hse06_eV": 5.11, "electron_affinity_hse06_eV": 4.49, "gap_at_face_eV": 0.13, "tensile_surface_stress_averaged_over_directions_N_per_m": 0.3, "outer_atoms_move_out_from_slab_middle_A": {"Te": 0.1}}, "structure": {"cell": {"a": 4.356, "c": 18.507}, "sites": [["Cu", "2a", 0, 0, 0], ["In", "4e", 0, 0, 0.3309], ["As", "2c", 0, 0.5, 0.25], ["Te", "4f", 0, 0.5, 0.5735]], "relaxed_in": "r²SCAN+rVV10", "starting_structure": "a calculated one, made by putting other elements into a structure from the Materials Project or the Crystallography Open Database and relaxing it with the learned potential PET-OMat", "slab": {"atoms": 48, "thickness_A": 17.4, "surface_cell": {"a": 6.16, "b": 13.08, "gamma": 90.0}}}, "ground_state": {"method": "r²SCAN+rVV10", "program": "dft", "energy_above_hull_meV_per_atom": 2, "magnetic_order": "none"}, "notes_on_the_results": {"notes": ["The values leave out spin–orbit coupling, which takes the crystal's gap from 0.13 to 0.00 eV, and can move both band edges. If it inverts the bands, the real face may have states that cross the gap."]}, "run_times": {"this_property": ["The learned potential PET-OMat, first guess at the structure, which DFT may not use (6 atoms): 11 s on 4 vCPUs (Intel Xeon).", "The learned potential PET-OMat, screening and relaxations of candidate slabs, 4 runs (at most 128 atoms): from 39 s (1 face) to 3.5 min (13 faces) on 16 vCPUs (AMD EPYC), summing to 5.7 min.", "r²SCAN+rVV10 relaxation in a fixed cell, 6 runs (cell with vacuum): from 20 s (24 atoms, 16 k-points, 4 steps) to 1.9 min (48 atoms, 12 k-points, 5 steps) on 16 vCPUs (AMD EPYC), summing to 5.7 min.", "r²SCAN+rVV10 single point, 11 runs (cell with vacuum): from 10 s (24 atoms, 25 k-points) to 2.6 min (36 atoms, 78 k-points) on 16 vCPUs (AMD EPYC), summing to 11 min.", "r²SCAN+rVV10 single point, 7 runs: from 22 s (12 atoms, 100 k-points) to 3.0 min (6 atoms, 1,248 k-points) on 4 vCPUs, summing to 6.4 min.", "r²SCAN+rVV10 single point with band energies, 3 runs (cell with vacuum): from 49 s (36 atoms, 25 k-points, bands at 16 k-points) to 2.1 min (48 atoms, 14 k-points, bands at 15 k-points) on 16 vCPUs (AMD EPYC), summing to 4.8 min.", "r²SCAN+rVV10 single point with band energies, 2 runs (6 atoms, bands at 1 k-point): 12 s (72 k-points) and 14 s (147 k-points) on 4 vCPUs (AMD EPYC).", "HSE06 single point with band energies, 2 runs (6 atoms, 72 k-points): 20 s (bands at 1 k-point) and 32 s (bands at 3 k-points) on 16 vCPUs.", "HSE06 single point, 4 runs: from 14 s (6 atoms, 72 k-points) to 80 min (30 atoms, 6 k-points, cell with vacuum) on 16 vCPUs, summing to 1.7 h.", "Together these used 34 vCPU-hours.", "These runs were for 5 cuts of its faces together."]}}